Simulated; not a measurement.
{"formula": "KPrP4O12", "space_group": "P2_1", "property": "Bader charges", "method": {"name": "r²SCAN, with Bader's analysis of the density", "program": "our DFT code", "known_error": "In our tests on ten compounds of lanthanides with 4f in the core, our DFT code's charge on the lanthanide was 0.03 to 0.08 e higher than VASP's, and no other element's differed by more."}, "notes": ["Sites are numbered by element in the order of the structure's list, and are given only where an element's atoms differ by 0.05 e or more.", "A Bader charge is not an oxidation state: in a salt it's usually smaller, and in an alloy it also counts how the atoms share the space.", "Our own script averages the atoms' charges, and gives any maximum of the density on a bond between two like atoms of a non-metal or metalloid to those atoms.", "The remaining notes are on the crystal's structure and ground state.", "Pr is calculated as trivalent, with its 4f electrons held in the core, so their moment and levels are left out. Its PAW file is pslibrary's, regenerated with an added f projector that was set by agreement with VASP.", "Pr's filled 4f level can really lie above the anions' bands, and narrow the gap greatly.", "The gap in r²SCAN is usually too narrow, unless a real 4f level lies inside it."], "values": {"mean_charges_e": {"K": 0.9, "Pr": 2.43, "P": 3.88, "O": -1.57}, "charges_of_unlike_sites_e": {"O1": -1.55, "O2": -1.61, "O3": -1.55, "O4": -1.55, "O5": -1.55, "O6": -1.61, "O7": -1.55, "O8": -1.61, "O9": -1.55, "O10": -1.55, "O11": -1.56, "O12": -1.62}, "mean_basin_volumes_Å3": {"K": 20.1, "Pr": 16.7, "P": 2.9, "O": 16.7}}, "structure": {"cell": {"a": 7.317, "b": 8.514, "c": 8.06, "beta": 92.02}, "sites": [["K", "2a", 0.2301, -0.0111, 0.2797], ["Pr", "2a", 0.2654, 0.3043, 0.7573], ["P", "2a", 0.0664, 0.9275, 0.9001], ["P", "2a", 0.1223, 0.5577, 0.3965], ["P", "2a", 0.3972, 0.7268, 0.8946], ["P", "2a", 0.4983, 0.9521, 0.6196], ["O", "2a", 0.039, 0.7113, 0.3495], ["O", "2a", 0.0442, 0.423, 0.2742], ["O", "2a", 0.0621, 0.3956, 0.9646], ["O", "2a", 0.1097, 0.5, 0.5697], ["O", "2a", 0.1848, 0.0681, 0.9253], ["O", "2a", 0.1869, 0.7737, 0.8698], ["O", "2a", 0.3304, 0.0512, 0.612], ["O", "2a", 0.3312, 0.5653, 0.3456], ["O", "2a", 0.417, 0.5674, 0.822], ["O", "2a", 0.4592, 0.7567, 0.0699], ["O", "2a", 0.4707, 0.3505, 0.5273], ["O", "2a", 0.4916, 0.3501, 0.2145]], "relaxed_in": "r²SCAN", "starting_structure": "a measured one from the Crystallography Open Database"}, "ground_state": {"method": "r²SCAN", "program": "our DFT code", "energy_above_hull_meV_per_atom": 0, "magnetic_order_without_4f_moments": "none"}, "run_times": {"this_property": ["Our DFT code, r²SCAN single point with Bader charges (36 atoms, 90 k-points): 59 s on 16 vCPUs (AMD EPYC)."]}}